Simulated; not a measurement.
{"formula": "CsErP4O12", "space_group": "P2_1/c", "property": "band gap", "method": {"name": "HSE06, without phonons or spin–orbit coupling", "program": "our DFT code"}, "notes": ["Real 4f levels can lie within the gap, and absorb light below it.", "Coordinates of k are in the reciprocal axes of the conventional cell.", "The remaining notes are on the crystal's structure and ground state.", "Er is calculated as trivalent, with its 4f electrons held in the core, so their moment and levels are left out. Its PAW file is pslibrary's, regenerated with an added f projector that was set by agreement with VASP."], "structure": {"cell": {"a": 10.209, "b": 8.83, "c": 12.809, "beta": 123.39}, "sites": [["Cs", "4e", 0.2178, 0.0642, 0.0408], ["Er", "4e", 0.3161, 0.7267, 0.8191], ["P", "4e", 0.0302, 0.0264, 0.2876], ["P", "4e", 0.1995, 0.6117, 0.0277], ["P", "4e", 0.3305, 0.1724, 0.3715], ["P", "4e", 0.391, 0.0905, 0.7437], ["O", "4e", 0.0402, 0.5472, 0.907], ["O", "4e", 0.0799, 0.5852, 0.7281], ["O", "4e", 0.1274, 0.5956, 0.2934], ["O", "4e", 0.1603, 0.1583, 0.3509], ["O", "4e", 0.1633, 0.7137, 0.1012], ["O", "4e", 0.2707, 0.0463, 0.6003], ["O", "4e", 0.2835, 0.2078, 0.7609], ["O", "4e", 0.2964, 0.6728, 0.9834], ["O", "4e", 0.3748, 0.0277, 0.3396], ["O", "4e", 0.4238, 0.5442, 0.3242], ["O", "4e", 0.4346, 0.2445, 0.4955], ["O", "4e", 0.4757, 0.6758, 0.7437]], "relaxed_in": "r²SCAN", "starting_structure": "a calculated one from the Materials Project"}, "values": {"band_gap_eV": 7.67, "gap_type": "direct", "valence_top_at": "Γ", "conduction_bottom_at": "Γ", "least_direct_gap_eV": 7.67}, "ground_state": {"method": "r²SCAN", "program": "our DFT code", "energy_above_hull_meV_per_atom": 0, "band_gap_eV": 6.51, "magnetic_order_without_4f_moments": "none"}, "notes_on_the_results": {"notes": ["The valence bands are as high at a point near k = (0.19, 0, 0.2), to within 0.01 eV."], "on_the_method": {"known_error": "In our tests on 19 crystals other than halides to which it gave over 6 eV, HSE06 missed the measured gap, mostly an edge of absorption, by 0.65 eV on average, and was usually too narrow."}}, "run_times": {"this_property": ["Our DFT code, HSE06 single point with band energies (72 atoms, 8 k-points, bands at 5 k-points): 10 min on 32 vCPUs (AMD EPYC)."]}}